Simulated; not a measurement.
{"formula": "LaPtGe", "space_group": "I4_1md", "property": "electric field gradients and quadrupole couplings", "method": {"name": "r²SCAN", "program": "dft", "known_error": "In our tests on 74 crystals, 83 quadrupole couplings of various elements lay typically 10% from the measured ones, and within 25% four times in five, though small ones can be far off."}, "notes": ["The gradients are for atoms at rest. Vzz is the tensor's principal value of largest size. A coupling is the size of eQVzz/h, for the isotope's tabulated quadrupole moment Q (Stone, IAEA, INDC(NDS)-0833, 2021).", "Spin–orbit coupling is left out, which can move the gradients at and beside Pt. In our tests it moved some heavy elements' by next to nothing, and Bi's in Bi₂Se₃ by over half."], "caution": "Some of these results are doubtful; see the notes after them.", "structure": {"cell": {"a": 4.289, "c": 15.046}, "sites": [["La", "4a", 0, 0, 0], ["Pt", "4a", 0, 0, 0.4147], ["Ge", "4a", 0, 0, 0.5808]], "relaxed_in": "r²SCAN", "starting_structure": "a calculated one from the Materials Project"}, "values": {"sites": {"La": {"Vzz_1e21_V_per_m2": 3.4, "asymmetry": 0.95, "Vzz_axis": "along c", "isotope": "139La", "quadrupole_coupling_size_MHz": 17.0, "highest_NQR_line_MHz": 3.28}, "Pt": {"Vzz_1e21_V_per_m2": null}, "Ge": {"Vzz_1e21_V_per_m2": 2.8, "asymmetry": 0.15, "isotope": "73Ge", "quadrupole_coupling_size_MHz": 13.3, "highest_NQR_line_MHz": 2.21}}}, "ground_state": {"method": "r²SCAN", "program": "dft", "energy_above_hull_meV_per_atom": 0, "magnetic_order": "none"}, "notes_on_the_results": {"notes": ["In 10²¹ V/m², Vzz comes out as +40.8 (asymmetry 0.00) at Pt. That isn't given as a value, since it's what is left of large parts that cancel, on which our codes have disagreed.", "At Ge, a coarser mesh of k-points may change the gradient by up to a quarter, or by 0.04 × 10²¹ V/m² where it is small.", "Where the asymmetry is near 1, Vzz's sign and axis say little."]}, "run_times": {"this_property": ["r²SCAN single point with electric field gradients (6 atoms, 3,087 k-points): 19 s on 16 vCPUs (Intel Xeon).", "r²SCAN single point with electric field gradients (6 atoms, 1,728 k-points): 31 s on 4 vCPUs (AMD EPYC).", "Together these used 7.1 vCPU-minutes."]}}